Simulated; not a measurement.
{"formula": "LiYMo3O8", "space_group": "P3m1", "property": "relaxed structure and formation energy", "method": {"name": "r²SCAN+U (U = 2.7 eV on Mo)", "program": "our DFT code", "known_error": "On oxides and halides with a U in our tests, it missed measured formation enthalpies by 0.03 eV per atom and volumes by 1% on average. Its competing phases and elements may have used any of our builds. Put on one zero, their energies agreed within 0.13 meV per atom in nine of ten, but about one magnetic run in fifty ended in another state."}, "notes": ["DFT took every step of the relaxation. No distortion of lower symmetry was looked for, except any that an order of spins or orbitals brings, so the crystal may be unstable against one.", "The hull is built from a list of measured and predicted phases of these elements, in the same method. Most of those were relaxed by a learned potential and then loosely by DFT, which in a few left the potential's cell as it was.", "The energies of the metals with a U, and of O₂, F₂ and Cl₂, each have a shift that is fitted to measured formation enthalpies.", "A label such as O1 counts that element's sites, in the structure's order.", "The formation energy is relative to bcc Li, hcp Y (ferromagnetic in r²SCAN, unlike the real metal; the moments lower that metal by about 40 meV per Y atom), Mo's fitted energy and O₂'s fitted energy.", "Our list of phases has no other structure of this formula, so none was compared.", "In r²SCAN+U, our DFT code puts Mo₂O₃, of which our lists have no measured sample, 0.2 eV per Mo below a mixture of Mo and MoO₂, with the metal at its fitted energy. VASP, whose U acts on other orbitals, puts it 0.1 eV above. So the energy of a reaction in which trivalent Mo changes its valence is unsure by a few tenths of an eV per Mo, which can bear on the energy above the hull.", "Its gap is called direct or indirect in the zone of the magnetic cell, which is twice as large as the crystal's primitive cell and folds its bands.", "The gap in r²SCAN+U may be too narrow, but a U on Mo or W can also open a gap in a crystal that is really a metal.", "r²SCAN+U can choose the wrong magnetic order, or give one to a crystal that really has none."], "caution": "Some of these results are doubtful; see the notes after them.", "values": {"formation_energy_eV_per_atom": -2.38, "energy_above_hull_meV_per_atom": 83, "band_gap_eV": 1.33, "gap_is_direct": true, "least_direct_gap_eV": 1.33, "density_g_per_cm3": 5.31, "volume_Å3_per_atom": 12.31, "magnetic_order": "antiferromagnetic", "kind_of_order_is_decided_in_this_method": false, "net_moment_μB_per_formula_unit": 0.0, "dimensions_of_bonding": 3, "is_polar": true, "nearest_neighbours_Å": {"Li–O": 1.75, "Mo–O": 2.01, "Y–O": 2.31}, "neighbours": {"Li": "4 O (1 at 1.75 and 3 at 1.91 Å) [LiO₄ tetrahedron, angles 94 to 122°]", "Y": "6 O (3 at 2.31 and 3 at 2.32 Å) [YO₆ octahedron, angles 84 to 92°]", "Mo": "6 O at 2.01 to 2.09 Å [MoO₆ octahedron, angles 82 to 96°]", "O1": "1 Li at 1.75 Å and 3 Mo at 2.09 Å", "O2": "3 Mo at 2.06 Å", "O3": "1 Li at 1.91 Å, 2 Mo at 2.07 Å and 1 Y at 2.31 Å", "O4": "2 Mo at 2.01 Å (95° apart) and 1 Y at 2.32 Å"}, "shortest_distances_of_other_pairs_Å": {"Li–Mo": 2.83, "Mo–Mo": 2.97, "Li–Y": 3.53, "Y–Mo": 3.92}, "lowest_mixture_of_other_formulas": [{"formula": "Y2Mo2O7", "space_group": "I4_1/a", "share_of_atoms": 0.423, "formation_energy_eV_per_atom": -2.962, "structure_is_from": "the Materials Project"}, {"formula": "Li2MoO4", "space_group": "R-3", "share_of_atoms": 0.269, "formation_energy_eV_per_atom": -2.242, "structure_is_from": "the Materials Project"}, {"formula": "Mo2O3", "space_group": "R-3c", "share_of_atoms": 0.192, "formation_energy_eV_per_atom": -1.926, "structure_is_by_analogy": true}, {"formula": "MoO2", "space_group": "P4_2/mnm", "share_of_atoms": 0.115, "formation_energy_eV_per_atom": -2.052, "structure_is_from": "the Materials Project"}], "energy_above_that_mixture_meV_per_atom": 83, "lower_form_from_a_second_start": {"space_group": "P3m1", "cell": {"a": 5.785, "c": 5.177}, "sites": [["Li", "1a", 0, 0, 0], ["Y", "1b", "1/3", "2/3", 0.0321], ["Mo", "3d", 0.813, 0.187, 0.558], ["O", "1a", 0, 0, 0.3611], ["O", "1c", "2/3", "1/3", 0.8346], ["O", "3d", 0.1556, 0.8444, 0.7739], ["O", "3d", 0.5024, 0.4976, 0.3295]]}}, "measured": ["Measured: density 5.72 g/cm³ (powder)."], "structure": {"cell": {"a": 6.094, "c": 4.976}, "sites": [["Li", "1a", 0, 0, 0], ["Y", "1b", "1/3", "2/3", 0.0587], ["Mo", "3d", 0.829, 0.171, 0.563], ["O", "1a", 0, 0, 0.3525], ["O", "1c", "2/3", "1/3", 0.7939], ["O", "3d", 0.1529, 0.8471, 0.7958], ["O", "3d", 0.5035, 0.4965, 0.3552]], "relaxed_in": "r²SCAN+U (U = 2.7 eV on Mo)", "before_relaxation": {"source": "a calculated one from the Materials Project", "space_group": "P3m1", "cell": {"a": 6.282, "c": 4.963}, "sites": [["Li", "1a", 0, 0, 0], ["Y", "1b", "1/3", "2/3", 0.0643], ["Mo", "3d", 0.8306, 0.1694, 0.5639], ["O", "1a", 0, 0, 0.3569], ["O", "1c", "2/3", "1/3", 0.781], ["O", "3d", 0.1525, 0.8475, 0.7987], ["O", "3d", 0.504, 0.496, 0.358]]}}, "notes_on_the_results": {"notes": ["A second start reached a lower form with another magnetic state, so the kind of order isn't decided.", "Through its 4 O, Li shares edges with 3 Mo, and corners with 3 Y and 3 Mo. Through its 6 O, Y shares corners with 3 Li and 12 Mo. Through its 6 O, Mo shares edges with 1 Li and 4 Mo, and corners with 1 Li and 4 Y.", "Started from a learned potential's guess instead, DFT relaxes the crystal into another form, with space group P3m1 and 11.54 Å³ per atom, which is 3 meV per atom lower. That form has no moments.", "Neighbours in that form: Li has 4 O (1 at 1.87 and 3 at 1.95 Å) [LiO₄, with angles of 88 and 127°]. Y has 6 O (3 at 2.23 and 3 at 2.29 Å) [YO₆ octahedron, angles 80 to 96°]. Mo has 6 O at 1.96 to 2.13 Å and 2 Mo at 2.54 Å [MoO₆ octahedron, angles 78 to 101°]. O1 has 1 Li at 1.87 Å and 3 Mo at 2.13 Å. O2 has 3 Mo at 2.05 Å. O3 has 1 Li at 1.95 Å, 2 Mo at 2.07 Å and 1 Y at 2.23 Å. O4 has 2 Mo at 1.96 Å (81° apart) and 1 Y at 2.29 Å. The shortest Li–Mo distance is 2.96 Å, Li–Y 3.34 Å and Y–Mo 3.80 Å.", "The other values and the later notes are of the crystal, and not of that form.", "The relaxed crystal is itself among the listed phases, one from the Materials Project, and the Materials Project or the COD lists a sample in its space group.", "In its magnetic order, a distortion strains the crystal by up to 0.9% and shifts atoms by up to 0.06 Å, which is averaged out in the structure that is given.", "Occupations of the d shells' natural orbitals, out of 1 for each spin, with U = 2.7 eV on Mo: Mo, majority 0.97, 0.96, 0.38, 0.34, 0.27 and minority 0.33, 0.32, 0.21, 0.17, 0.16.", "The electrons with a U may settle in several states, and this is the lowest that a search found in this cell.", "A U works against bonds between atoms of Mo or W, and favours moments in their place. In our tests the U stretched the Mo–Mo pairs of four halides 0.6 to 0.7 Å beyond their measured lengths, which r²SCAN alone missed by 0.2 to 0.3. It stretched two other crystals' by 0.2, and left several as they were. In this crystal, atoms of Mo or W have moments, and their polyhedra share edges or faces. Not all such neighbours really bond. But if these do, their moments, their couplings and the gap may be false, and a form with shorter bonds may be more stable. An oxide may also seem much more stable than it is: of 36 with such moments, the U lowered the energy above the hull in 28, and by over 100 meV per atom in 11."]}, "run_times": {"relaxation_and_ground_state": ["Our DFT code, r²SCAN+U single point, 12 runs: from 8 s (13 atoms, 80 k-points, light settings) to 42 s (13 atoms, 252 k-points, spin-polarised) on 4 vCPUs (AMD EPYC), summing to 4.6 min.", "Our DFT code, r²SCAN+U single point, 10 runs (26 atoms, spin-polarised): from 9 s (18 k-points, light settings) to 45 s (120 k-points) on 16 vCPUs (AMD EPYC), summing to 3.1 min.", "Our DFT code, r²SCAN+U relaxation, 2 runs (13 atoms): 20 s (80 k-points, 7 steps) and 29 s (48 k-points, spin-polarised, 6 steps) on 4 vCPUs (AMD EPYC).", "Our DFT code, r²SCAN+U relaxation, 7 runs (spin-polarised): from 13 s (13 atoms, 80 k-points, 4 steps) to 79 s (26 atoms, 120 k-points, 2 steps) on 16 vCPUs (AMD EPYC), summing to 5.1 min.", "Our DFT code, r²SCAN+U search for the lowest filling of the orbitals, 3 runs (spin-polarised, light settings): from 27 s (26 atoms, 8 k-points) to 2.8 min (13 atoms, 3×3×3 k-mesh) on 4 vCPUs (AMD EPYC), summing to 5.8 min.", "Our DFT code, r²SCAN+U single point with band energies, 2 runs (26 atoms, 120 k-points, spin-polarised): 36 s (bands at 7 k-points) and 75 s (bands at 108 k-points) on 16 vCPUs (AMD EPYC).", "Together these used 3.4 vCPU-hours."]}}